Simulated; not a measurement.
{"formula": "ZrNiAs2", "space_group": "P4/nmm", "property": "relaxed structure and formation energy", "method": {"name": "r²SCAN", "program": "dft", "known_error": "On compounds other than oxides and halides in our tests, it missed measured formation enthalpies by 0.06 eV per atom and volumes by 1.6% on average. Its competing phases and elements may have used one too. Put on one zero, their energies agreed within 0.13 meV per atom in nine of ten, but about one magnetic run in fifty ended in another state."}, "notes": ["A learned potential took the relaxation's first steps, and DFT finished it. No distortion of lower symmetry was looked for, except any that an order of spins or orbitals brings, so the crystal may be unstable against one.", "The hull is built from a list of measured and predicted phases of these elements, in the same method. Most of those were relaxed by a learned potential and then loosely by DFT, which in a few left the potential's cell as it was.", "In our tests the cohesive energies of 22 transition metals missed by 0.4 eV per atom on average, and a compound carries its elements' errors in proportion.", "The states at the Fermi level are averaged over about 0.1 eV.", "A label such as As1 counts that element's sites, in the structure's order.", "The formation energy is relative to ω-Zr (lower in r²SCAN than its usual form), ferromagnetic fcc Ni and black As (not its usual form).", "Our list of phases has no other structure of this formula, so none was compared."], "structure": {"origin_choice": 2, "cell": {"a": 3.8, "c": 9.01}, "sites": [["Zr", "2c", 0.25, 0.25, 0.2621], ["Ni", "2a", 0.75, 0.25, 0], ["As", "2b", 0.75, 0.25, 0.5], ["As", "2c", 0.25, 0.25, 0.843]], "relaxed_in": "r²SCAN", "before_relaxation": {"source": "a calculated one from the Alexandria database", "space_group": "P4/nmm", "origin_choice": 2, "cell": {"a": 3.829, "c": 9.054}, "sites": [["Zr", "2c", 0.25, 0.25, 0.2612], ["Ni", "2a", 0.75, 0.25, 0], ["As", "2b", 0.75, 0.25, 0.5], ["As", "2c", 0.25, 0.25, 0.841]]}}, "values": {"formation_energy_eV_per_atom": -0.803, "energy_above_hull_meV_per_atom": 27, "cohesive_energy_eV_per_atom": 4.82, "band_gap_eV": 0.0, "states_at_fermi_level_per_eV_per_atom": 0.32, "unenhanced_sommerfeld_coefficient_mJ_per_K2_per_mol_of_atoms": 0.75, "density_g_per_cm3": 7.65, "volume_Å3_per_atom": 16.27, "magnetic_order": "none", "dimensions_of_bonding": 3, "is_polar": false, "nearest_neighbours_Å": {"Ni–As": 2.37, "As–As": 2.69, "Zr–As": 2.85}, "neighbours": {"Zr": "8 As (4 at 2.85 and 4 at 2.86 Å) and 4 Ni at 3.03 Å [1 more As at 3.78 Å]", "Ni": "4 As at 2.37 Å, 4 Ni at 2.69 Å and 4 Zr at 3.03 Å [NiAs₄ tetrahedron]", "As1": "4 As at 2.69 Å and 4 Zr at 2.86 Å", "As2": "4 Ni at 2.37 Å and 4 Zr at 2.85 Å"}, "shortest_distances_of_other_pairs_Å": {"Zr–Zr": 3.8}, "lowest_mixture_of_other_formulas": [{"formula": "Zr2Ni3As3", "space_group": "Pnma", "share_of_atoms": 0.571, "formation_energy_eV_per_atom": -0.861, "structure_is_from": "OQMD"}, {"formula": "ZrAs2", "space_group": "Pnma", "share_of_atoms": 0.321, "formation_energy_eV_per_atom": -0.959, "structure_is_from": "the Materials Project"}, {"formula": "NiAs2", "space_group": "Pnnm", "share_of_atoms": 0.107, "formation_energy_eV_per_atom": -0.28, "structure_is_from": "the Materials Project"}], "energy_above_that_mixture_meV_per_atom": 27}, "notes_on_the_results": {"notes": ["Through its 8 As, Zr shares faces with 4 Zr, edges with 4 Zr and 4 Ni, and corners with 4 Zr and 8 Ni. Through its 4 As, Ni shares edges with 4 Zr and 4 Ni, and corners with 8 Zr and 4 Ni (Ni–As–Ni 107°).", "The relaxed crystal is itself among the listed phases, one built by analogy.", "No lower state came from starting with parallel spins."]}, "run_times": {"relaxation_and_ground_state": ["The learned potential PET-OMat, first guess at the structure, which DFT may not use (8 atoms): 9 s on 4 vCPUs (AMD EPYC).", "r²SCAN single point, 5 runs (8 atoms): from 11 s (256 k-points, spin-polarised, light settings) to 20 s (648 k-points) on 4 vCPUs (AMD EPYC), summing to 74 s.", "r²SCAN relaxation (8 atoms, 294 k-points, 5 steps): 21 s on 4 vCPUs (AMD EPYC).", "r²SCAN relaxation (8 atoms, 648 k-points, 4 steps): 10 s on 16 vCPUs (AMD EPYC).", "r²SCAN single point with band energies (8 atoms, 300 k-points, bands at 160 k-points): 17 s on 4 vCPUs (AMD EPYC).", "Together these used 11 vCPU-minutes."]}}